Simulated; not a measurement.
{"formula": "KPuO2(NO3)3", "space_group": "C2/c", "property": "orbital make-up of the electronic states", "method": {"name": "r²SCAN+U (U = 1 eV on Pu), with Löwdin's projections of the states", "program": "dft", "known_error": "We haven't tested it with a U on an f shell, and without a U another choice of orbitals often changes a share by 10 to 60% of itself, and typically moves a centre by 0.1 eV, or by 0.3 for an early metal's d and 0.7 for a metal's p."}, "notes": ["The DFT code projects the states on free atoms' orbitals, made orthogonal by Löwdin's method, and our own script averages over energy, so counts and shares are approximate.", "A shell's centre is the mean energy of the middle 80% of its filled states, over all its element's atoms, and its marks are the means around their 10% and 90% points. Its count includes its share of the bonds, so a formally empty shell has one too.", "What a shell has below the lowest energy that is counted, as in the 2s bands of N, O and F, is left out, so its count can be short.", "Energies are from the valence-band top, and states are counted down to −12 eV, or −17 for K 3p. A shell may have gaps between its marks, so its centre is a mean and needn't be a level. Weight in a distant band can pull a mark far out, and the centre too.", "The U lowers the filled states of the shell that it acts on and raises the empty ones, so these figures depend on its size.", "In reality the 5f states of Pu are much changed by spin–orbit coupling and by correlation, which are left out, so their figures are only a rough guide.", "The shares of the highest filled and the lowest empty state are means over any states that are degenerate with them. Those within 0.3 eV can differ, since a flatter band nearby can outweigh that state.", "The rest of the states lies in shells that aren't named, such as most elements' outer s, or in no orbital, as between the atoms. Most metals' empty p shells aren't projected on, so their neighbours' counts and shares take in part of that weight.", "The d shell of Pu is wide enough to take in part of the neighbours' states, so its weight in the filled states can be too high.", "The remaining notes are on the crystal's structure and ground state.", "r²SCAN+U can choose the wrong magnetic order, or give one to a crystal that really has none."], "caution": "The crystal's structure or ground state is in some doubt; see the notes after the results.", "structure": {"cell": {"a": 13.574, "b": 9.328, "c": 7.929, "beta": 116.43}, "sites": [["K", "4c", 0.25, 0.25, 0], ["Pu", "4e", 0, 0.2419, 0.25], ["N", "4e", 0, 0.5512, 0.25], ["N", "8f", 0.1613, 0.0833, 0.5687], ["O", "4e", 0, 0.6813, 0.25], ["O", "8f", 0.0716, 0.4785, 0.3847], ["O", "8f", 0.0947, 0.0213, 0.4175], ["O", "8f", 0.0963, 0.2424, 0.1623], ["O", "8f", 0.1495, 0.2183, 0.5747], ["O", "8f", 0.2314, 0.0177, 0.6992]], "relaxed_in": "r²SCAN+U (U = 1 eV on Pu)", "starting_structure": "a guess, made by putting other elements into another crystal's structure, and relaxing or resizing it with learned potentials"}, "values": {"filled_shells": {"K 3p": {"electrons_per_atom": 6.0, "centre_eV": -10.69, "lower_mark_eV": -10.7, "upper_mark_eV": -10.6}, "Pu 6d": {"electrons_per_atom": 1.5, "centre_eV": -3.89, "lower_mark_eV": -7.9, "upper_mark_eV": -1.4}, "Pu 5f": {"electrons_per_atom": 4.9, "centre_eV": -1.53, "lower_mark_eV": -3.0, "upper_mark_eV": -0.4}, "N 2p": {"electrons_per_atom": 1.8, "centre_eV": -7.33, "lower_mark_eV": -7.6, "upper_mark_eV": -6.7}, "O 2p": {"electrons_per_atom": 4.4, "centre_eV": -2.71, "lower_mark_eV": -7.6, "upper_mark_eV": -0.4}}, "shares_within_0.3_eV_of_the_valence_band_top_percent": {"O 2p": 90, "Pu 5f": 7, "Pu 6d": 2, "the rest": 2}, "shares_within_0.3_eV_of_the_conduction_band_bottom_percent": {"Pu 5f": 96, "O 2p": 3, "the rest": 1}, "shares_of_the_highest_filled_state_percent": {"O 2p": 77, "Pu 5f": 22, "the rest": 1}, "shares_of_the_lowest_empty_state_percent": {"Pu 5f": 96, "O 2p": 2, "the rest": 1}, "other_spins_edge_below_the_valence_band_top_eV": 0.1, "other_spins_edge_above_the_conduction_band_bottom_eV": 0.41, "top_and_bottom_have_opposite_spins": false}, "ground_state": {"method": "r²SCAN+U", "program": "dft", "energy_above_hull_meV_per_atom": 0, "magnetic_order": "ferromagnetic", "kind_of_order_is_decided_in_this_method": false}, "notes_on_the_results": {"notes": ["The highest energy at which K 3p holds most of the states is −10.53 eV, and the next band begins 0.65 eV above that.", "The remaining notes are on the crystal's structure and ground state.", "The ground state's moments on plutonium are the spins alone, without the orbital moments that spin–orbit coupling brings. The real moments on plutonium, and their order, may be quite different, or they may vanish.", "The magnetic order is undecided, since the lowest states are too close to rank with confidence.", "The electrons with a U may settle in several states, and this is the lowest that a search found in this cell."]}, "run_times": {"this_property": ["r²SCAN+U single point with density of states (32 atoms, 4×4×4 k-mesh, 8×8×8 k-mesh for the density of states, spin-polarised): 3.4 min on 16 vCPUs (Intel Xeon)."]}}